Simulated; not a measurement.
{"material": "amorphous Co₅₅B₁₉P₁₈Zr₈", "nominal_atomic_percent": {"B": 19.0, "Co": 55.0, "P": 18.0, "Zr": 8.0}, "how_its_cells_were_made": "The learned potential PET-OMat-S 1.0 cooled 4 melts of about 100 atoms (starting temperature 2900 to 3300 K) at 79 to 91 K/ps, with its pressure corrected to DFT's, to 45% of their starting temperature, and then to 300 K in a few ps. VASP, in r²SCAN at one k-point, with collinear spin from a ferromagnetic start, then relaxed each glass's atoms and volume at 0 K. So fast a quench leaves more disorder than a real glass has, and the composition may really crystallise or unmix.", "cell": "Number 4 of 4. One cell's values scatter about the glass's.", "atoms_in_the_cell": {"B": 19, "Co": 55, "P": 18, "Zr": 8}, "structure": {"method": "A learned potential's quench, relaxed in r²SCAN by VASP.", "cubic_cell_side_angstrom": 10.251, "positions_angstrom": {"B": [[5.78, 3.91, 7.09], [5.74, 7.39, 8.4], [9.92, 6.02, 10.06], [3.85, 9.48, 9.45], [1.97, 1.07, 1.38], [4.4, 6.37, 9.54], [8.37, 1.04, 1.65], [0.92, 2.47, 1.92], [8.74, 4.4, 1.74], [3.99, 2.84, 9.51], [9.34, 9.61, 1.15], [7.36, 6.6, 8.13], [8.37, 8.17, 1.06], [2.45, 2.82, 8.61], [8.24, 6.79, 10.17], [9.58, 8.05, 6.64], [7.42, 10.1, 8.22], [10.01, 1.51, 9.26], [9.67, 1.98, 0.75]], "Co": [[1.3, 7.97, 7.33], [4.45, 5.72, 1.09], [6.41, 1.64, 7.35], [1.97, 1.67, 3.5], [0.27, 8.15, 4.89], [7.93, 0.77, 3.68], [8.41, 4.8, 10.06], [2.25, 3.84, 6.77], [5.89, 3.52, 9.15], [8.93, 8.79, 3.04], [0.65, 10.08, 6.45], [8.23, 4.91, 3.69], [3.4, 5.91, 3.32], [5.29, 7.66, 4.39], [2.76, 4.51, 9.62], [1.21, 2.45, 10.19], [0.74, 0.03, 0.07], [5.66, 4.2, 3.03], [4.38, 5.17, 7.94], [4.19, 2.68, 7.53], [2.52, 1.47, 5.95], [1.46, 6.54, 9.61], [5.04, 8.15, 0.12], [0.02, 0.59, 2.34], [7.66, 2.7, 0.71], [8.71, 9.69, 5.57], [6.17, 9.88, 5.68], [8.55, 6.41, 5.86], [5.11, 9.43, 2.57], [3.06, 9.48, 1.09], [3.4, 6.56, 6.02], [6.08, 6.17, 6.53], [7.72, 4.69, 7.66], [4.52, 4.46, 5.46], [7.52, 8.29, 7.12], [0.41, 4.39, 0.95], [5.86, 1.62, 2.25], [0.65, 5.92, 6.21], [0.09, 2.18, 5.57], [7.3, 8.46, 9.56], [8.93, 1.26, 7.54], [9.23, 6.33, 1.71], [6.91, 3.76, 5.46], [9.5, 9.35, 8.23], [6.32, 5.96, 9.68], [5.44, 9.44, 8.11], [3.61, 7.65, 8.32], [9.28, 2.78, 2.64], [2.75, 9.91, 7.76], [8.45, 0.52, 9.91], [1.18, 1.51, 7.91], [9.36, 6.72, 8.2], [3.0, 1.09, 9.69], [7.19, 9.7, 1.58], [9.91, 8.07, 10.14]], "P": [[4.96, 8.06, 6.48], [6.16, 4.29, 0.93], [1.87, 8.66, 9.54], [4.43, 0.62, 6.73], [6.88, 9.05, 3.79], [2.23, 5.59, 1.31], [7.77, 1.63, 5.68], [3.99, 7.69, 2.15], [2.82, 3.35, 4.66], [1.88, 6.81, 4.57], [9.18, 4.22, 5.82], [6.2, 5.71, 4.44], [7.88, 2.68, 8.82], [2.2, 5.82, 7.75], [7.29, 2.85, 3.39], [0.54, 10.24, 4.27], [3.76, 0.79, 2.53], [9.21, 6.84, 3.79]], "Zr": [[3.05, 9.31, 4.81], [0.76, 4.55, 3.62], [3.46, 3.23, 1.65], [5.64, 0.93, 10.09], [6.64, 6.87, 2.08], [1.17, 7.96, 2.08], [5.03, 1.92, 4.63], [0.09, 4.02, 8.3]]}}, "density": {"method": "The volume that VASP's r²SCAN gave after the learned potential's quench.", "known_error": "Against 31 measured amorphous metals it was 3% high on average, and its root-mean-square error in a change was 9%.", "g_per_cm3": 7.3}}